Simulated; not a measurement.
{"material": "amorphous As₄₆Si₂₁Se₃₃", "nominal_atomic_percent": {"As": 46.0, "Se": 33.0, "Si": 21.0}, "how_its_cells_were_made": "A learned potential (a NEP) cooled 6 melts of about 100 atoms (starting temperature 1200 K) at 0.7 K/ps, under 0.3 GPa, and another, PET-MAD, annealed them. VASP, in r²SCAN+rVV10 without spin, then relaxed each glass's atoms and volume at 0 K. The melts were cooled under a load, which was chosen to bring six trial glasses near their measured densities. So fast a quench leaves more disorder than a real glass has, and the composition may really crystallise or unmix.", "cell": "Number 5 of 6. One cell's values scatter about the glass's.", "atoms_in_the_cell": {"As": 46, "Se": 33, "Si": 21}, "structure": {"method": "A learned potential's quench, last relaxed in r²SCAN+rVV10 by our DFT code.", "cubic_cell_side_angstrom": 14.008, "positions_angstrom": {"As": [[3.27, 10.43, 9.3], [13.87, 8.57, 3.94], [13.8, 5.43, 2.23], [4.23, 9.95, 13.08], [0.65, 11.09, 6.6], [2.04, 13.3, 13.63], [5.29, 3.51, 11.55], [6.31, 2.97, 13.79], [4.97, 0.95, 5.3], [2.6, 12.2, 7.67], [4.84, 1.75, 8.7], [3.8, 6.07, 13.65], [10.33, 7.24, 2.35], [1.97, 12.91, 11.17], [0.27, 6.18, 4.6], [5.34, 12.82, 11.59], [7.28, 8.17, 0.41], [0.57, 10.95, 11.98], [0.2, 1.53, 2.03], [4.17, 11.48, 5.92], [7.34, 2.36, 6.52], [10.85, 2.88, 6.21], [11.86, 6.05, 5.34], [3.42, 1.3, 13.87], [2.31, 7.32, 10.87], [9.17, 3.44, 7.93], [9.6, 10.68, 2.57], [4.08, 8.5, 7.99], [3.26, 9.15, 5.76], [5.28, 13.63, 14.0], [11.47, 5.1, 3.05], [10.56, 0.52, 6.76], [3.89, 4.07, 8.52], [6.5, 11.1, 12.97], [13.93, 0.49, 13.71], [3.84, 1.55, 10.96], [0.57, 12.89, 4.88], [3.43, 7.32, 1.79], [7.78, 8.95, 2.7], [6.85, 2.37, 10.05], [7.75, 7.73, 9.17], [1.4, 6.56, 13.05], [4.54, 7.8, 11.89], [13.82, 11.46, 2.96], [5.64, 10.31, 2.82], [7.45, 0.85, 13.65]], "Se": [[5.05, 6.56, 3.5], [11.5, 13.96, 4.57], [0.05, 4.96, 8.46], [2.16, 10.97, 2.39], [1.33, 2.12, 6.38], [7.11, 8.85, 5.73], [8.39, 5.31, 4.68], [12.17, 6.2, 11.5], [0.24, 0.36, 10.34], [10.5, 10.1, 4.8], [13.44, 8.75, 9.02], [8.19, 12.49, 3.27], [8.09, 9.91, 11.57], [10.98, 13.67, 1.14], [13.01, 12.3, 7.85], [11.53, 2.89, 10.56], [3.0, 3.42, 3.13], [10.08, 10.47, 8.52], [10.26, 3.77, 13.99], [1.1, 8.68, 0.2], [6.55, 5.91, 8.08], [8.19, 0.15, 6.65], [11.66, 8.23, 0.65], [12.28, 11.35, 11.46], [6.67, 11.5, 8.43], [8.54, 5.33, 11.4], [8.7, 2.08, 2.81], [4.08, 13.93, 3.27], [7.09, 5.84, 1.02], [9.12, 13.47, 10.48], [0.9, 3.72, 11.94], [9.7, 7.27, 7.74], [4.16, 4.6, 6.2]], "Si": [[8.12, 4.51, 13.49], [2.59, 1.42, 2.12], [1.65, 3.28, 8.32], [13.22, 13.42, 1.66], [6.37, 9.26, 7.85], [8.46, 11.38, 9.88], [3.37, 2.66, 5.3], [8.52, 5.49, 7.0], [5.03, 8.9, 1.03], [9.82, 0.08, 3.08], [7.16, 0.35, 11.34], [13.24, 4.43, 10.54], [13.62, 7.77, 1.72], [5.19, 8.65, 4.47], [10.63, 4.54, 11.87], [2.73, 12.25, 4.19], [8.88, 3.05, 4.88], [12.24, 10.71, 9.28], [1.3, 9.43, 10.22], [1.6, 2.18, 10.39], [11.54, 8.15, 4.19]]}}, "density": {"method": "The volume that VASP's r²SCAN+rVV10 gave after the learned potential's quench.", "known_error": "It was about 4% under the measured density in 32 chalcogenide glasses and films.", "g_per_cm3": 4.01}, "thermal_conductivity": {"method": "Calculated by the harmonic theory of Allen and Feldman, in r²SCAN+rVV10 without spin, by our plane-wave PAW DFT code. That relaxed the cell's atoms again at its volume, to 0.003 eV/Å, and found its force constants by perturbation theory, at 300 eV and Γ. They were interpolated to 4×4×4 wavevectors, with the long-ranged forces of the Born charges. A mode's diffusivity sums its couplings to the others by the heat flux, and we gave that sum's delta function a Gaussian's standard deviation of 0.52 meV, which is four spacings of the lower half of the modes. The modes have Bose–Einstein statistics, and the structure is frozen at every temperature. Anharmonicity, the long free paths of sound waves, any electrons' heat and a film's interfaces are left out.", "known_error": "It usually reads low, and it failed its check on changes. For about 35 chalcogenide glasses and films at room temperature, it gave a median of about 0.75 of the measured value, and 0.6 to 1.15 for eight in ten. Most bulk selenides read about 0.7, as did Ge₂Sb₂Te₅, the best-measured film, while one laboratory's films and two Te-rich glasses mostly read high. It followed the changes among bulk Ge–Ga–Se glasses, but among like tellurides it did worse than assuming none. Other temperatures are unchecked, and many such glasses soften or crystallise below 600 K.", "at_300_k_w_per_m_k": 0.153, "along_x_y_and_z_at_300_k_w_per_m_k": [0.169, 0.139, 0.152], "by_temperature_w_per_m_k": {"100 K": 0.134, "150 K": 0.144, "200 K": 0.149, "250 K": 0.152, "300 K": 0.153, "400 K": 0.155, "500 K": 0.156, "600 K": 0.156}}, "dielectric_response": {"method": "Perturbation theory in r²SCAN+rVV10 by our DFT code, on one shifted k-point, with the ions' part from the harmonic modes at Γ. One soft mode can dominate that part in a cell.", "known_error": "These weren't checked against measurements, and defect levels in a quenched cell's gap can inflate them. In 99 chalcogenide cells the electronic constant was a median 6% above that of a method in VASP, and the static one 9%. In this cell, the program warned that the k-points may be too few for this response.", "electronic_dielectric_constant": 7.96, "static_dielectric_constant": 9.64, "mean_born_charges_e": {"As": 0.07, "Se": -1.38, "Si": 2.02}}, "run_times": ["r²SCAN+rVV10 relaxation, perturbation theory with a field and Allen–Feldman sums in our DFT code (100 atoms): 801 s on 16 vCPUs (AMD EPYC)."]}